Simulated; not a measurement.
{"formula": "La2CdO2Se2", "space_group": "P4_2/nmc", "property": "spin–orbit splittings at the band edges", "method": {"name": "r²SCAN with spin–orbit coupling", "program": "dft", "known_error": "In our tests on 11 semiconductors with no atom heavier than tellurium, r²SCAN's split-off energies were typically 5% under the measured ones (in Carrier and Wei, arXiv:cond-mat/0403409), while its gaps are usually too narrow, and its spin splittings have had only one test against measurement (Sakano et al., arXiv:1205.3005)."}, "notes": ["The bands, and so the gap, were made self-consistent with spin–orbit coupling, with no atom moved.", "The crystal has an inversion, which with time reversal keeps every level twofold, so no band's spins are split.", "The remaining notes are on the crystal's structure and ground state.", "The gap in r²SCAN is typically 20 to 30% too narrow, by our tests."], "structure": {"origin_choice": 2, "cell": {"a": 4.079, "c": 18.747}, "sites": [["La", "4d", 0.25, 0.25, 0.0654], ["Cd", "2a", 0.75, 0.25, 0.75], ["O", "4c", 0.75, 0.25, 0.5011], ["Se", "4d", 0.25, 0.25, 0.3422]], "relaxed_in": "r²SCAN", "starting_structure": "a calculated one from the Materials Project"}, "values": {"r²SCAN_gap_without_the_coupling_eV": 2.57, "r²SCAN_gap_with_the_coupling_eV": 2.46, "valence_top_at": "Γ", "conduction_bottom_at": "Γ", "valence_spin_splitting_meV": 0, "valence_spin_splitting_coefficient_α_eV_Å": 0, "conduction_spin_splitting_meV": 0, "conduction_spin_splitting_coefficient_α_eV_Å": 0}, "measured": ["Measured: band gap 3.3 eV (tetragonal, approximate)."], "ground_state": {"method": "r²SCAN", "program": "dft", "energy_above_hull_meV_per_atom": 0, "magnetic_order": "none"}, "notes_on_the_results": {"notes": ["Without the coupling, neither edge is a threefold level that lies clear of the other bands, so no split-off energy is given."]}, "run_times": {"this_property": ["r²SCAN+SOC single point with band energies (14 atoms, 32 k-points, with a search for the band edges over many further k-points): 12 s on 16 vCPUs (AMD EPYC)."]}}